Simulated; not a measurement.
{"formula": "C11H20PPd", "space_group": "P-1", "property": "Bader charges", "method": {"name": "r²SCAN+rVV10, with Bader's analysis of the density", "program": "our DFT code", "known_error": "In our tests on over 100 crystals, our DFT code's and VASP's mean charges of an element differed by 0.01 e in the median, and by about 0.3 e at most, in perchlorates, where our DFT code's match a calculation with all the electrons."}, "notes": ["Sites are numbered by element in the order of the structure's list, and are given only where an element's atoms differ by 0.05 e or more.", "A Bader charge is not an oxidation state: in a salt it's usually smaller, and in an alloy it also counts how the atoms share the space.", "Our own script averages the atoms' charges, and gives any maximum of the density on a bond between two like atoms of a non-metal or metalloid to those atoms.", "The remaining notes are on the crystal's structure and ground state.", "In a crystal of molecules, the gap in r²SCAN+rVV10 was typically 35 to 45% narrower than by G₀W₀ in our tests."], "structure": {"cell": {"a": 8.194, "b": 8.303, "c": 9.5, "alpha": 87.48, "beta": 75.89, "gamma": 63.05}, "sites": [["Pd", "2i", 0.077, 0.0467, 0.0919], ["C", "2i", 0.0314, 0.38, 0.3184], ["C", "2i", 0.026, 0.2798, 0.964], ["C", "2i", 0.0699, 0.1651, 0.8378], ["C", "2i", 0.1018, 0.8007, 0.1974], ["C", "2i", 0.161, 0.6013, 0.5972], ["C", "2i", 0.1786, 0.6141, 0.9949], ["C", "2i", 0.2538, 0.6616, 0.0906], ["C", "2i", 0.2517, 0.0234, 0.4011], ["C", "2i", 0.4158, 0.1636, 0.1566], ["C", "2i", 0.4238, 0.8375, 0.3606], ["C", "2i", 0.4859, 0.2448, 0.2549], ["P", "2i", 0.1963, 0.1481, 0.24], ["H", "2i", 0.0173, 0.4672, 0.2277], ["H", "2i", 0.0952, 0.4228, 0.3882], ["H", "2i", 0.1098, 0.8259, 0.3056], ["H", "2i", 0.1206, 0.3291, 0.9841], ["H", "2i", 0.1266, 0.0085, 0.458], ["H", "2i", 0.1508, 0.6765, 0.4997], ["H", "2i", 0.2094, 0.0885, 0.7672], ["H", "2i", 0.2212, 0.6523, 0.6644], ["H", "2i", 0.2578, 0.5191, 0.8997], ["H", "2i", 0.2599, 0.4596, 0.5618], ["H", "2i", 0.2712, 0.1055, 0.4765], ["H", "2i", 0.4028, 0.6095, 0.0848], ["H", "2i", 0.3909, 0.2433, 0.0622], ["H", "2i", 0.3884, 0.3875, 0.2875], ["H", "2i", 0.3769, 0.7648, 0.8031], ["H", "2i", 0.4195, 0.7677, 0.2678], ["H", "2i", 0.4304, 0.7513, 0.4512], ["H", "2i", 0.4446, 0.1511, 0.6692], ["H", "2i", 0.5042, 0.1727, 0.3534], ["H", "2i", 0.4756, 0.973, 0.8874]], "relaxed_in": "r²SCAN+rVV10", "starting_structure": "a measured one from the Crystallography Open Database"}, "values": {"mean_charges_e": {"Pd": 0.12, "C": -0.22, "P": 1.8, "H": 0.02}, "charges_of_unlike_sites_e": {"C1": -0.59, "C2": -0.13, "C3": -0.14, "C4": -0.13, "C5": -0.02, "C6": -0.1, "C7": -0.09, "C8": -0.57, "C9": -0.59, "C10": -0.02, "C11": -0.02, "H1": 0.05, "H2": 0.02, "H3": 0.03, "H4": 0.05, "H5": 0.01, "H6": 0.0, "H7": 0.04, "H8": 0.02, "H9": 0.03, "H10": 0.01, "H11": 0.02, "H12": 0.04, "H13": 0.03, "H14": 0.01, "H15": 0.04, "H16": 0.02, "H17": 0.02, "H18": 0.01, "H19": -0.01, "H20": 0.03}, "mean_basin_volumes_Å3": {"Pd": 21.2, "C": 10.2, "P": 10.6, "H": 6.6}}, "ground_state": {"method": "r²SCAN+rVV10", "program": "our DFT code", "energy_above_hull_meV_per_atom": 128, "magnetic_order": "none"}, "notes_on_the_results": {"notes": ["The remaining notes are on the crystal's structure and ground state.", "Its volume ends 5% smaller than in the measured structure from which it began. The calculation leaves out thermal and zero-point expansion."]}, "run_times": {"this_property": ["Our DFT code, r²SCAN+rVV10 single point with Bader charges (66 atoms, 80 k-points): 43 s on 16 vCPUs (AMD EPYC)."]}}